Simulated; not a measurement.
{"formula": "CsNa2Cd2F7", "space_group": "I4/mmm", "property": "refractive index and optical absorption", "method": {"name": "r²SCAN by independent particles, moved to HSE06's gap, without excitons, local fields, phonons or spin–orbit coupling", "program": "dft", "known_error": "In our tests on 54 crystals with direct gaps over 1.2 eV, it missed the refractive index measured below the gap by 3% on average, while Abbe numbers were about a quarter too high, and absorption near the edge was often only half the measured."}, "notes": ["The onsets rest on HSE06's gap, which is too narrow in such halides, and leave out excitons, which lower a real edge and so take back part of that error. In our tests on five, that gap lay from 1.5 eV under the measured edge of absorption to 0.3 above it.", "The remaining notes are on the crystal's structure and ground state.", "The gap of a halide in r²SCAN is typically 25 to 35% too narrow, by our tests."], "structure": {"cell": {"a": 4.492, "c": 18.754}, "sites": [["Cs", "2a", 0, 0, 0], ["Na", "4d", 0, 0.5, 0.25], ["Cd", "4e", 0, 0, 0.3826], ["F", "2b", 0, 0, 0.5], ["F", "4e", 0, 0, 0.2646], ["F", "8g", 0, 0.5, 0.1227]], "relaxed_in": "r²SCAN", "starting_structure": "a calculated one from the Alexandria database"}, "values": {"refractive_index_at_long_wavelengths": 1.49, "electronic_permittivity": 2.21, "refractive_index_at_589_nm": 1.5, "birefringence_at_long_wavelengths": 0.002, "birefringence_at_589_nm": 0.002, "abbe_number": 72, "onset_of_direct_absorption_at_1_per_μm_eV": 6.9, "onset_above_band_gap_eV": 1.39, "onset_of_direct_absorption_at_10_per_μm_eV": 7.3, "direct_absorption_at_589_nm_per_μm": 0, "efficiency_of_an_ideal_solar_cell_0.5_μm_thick_by_direct_absorption_percent": 0.0}, "ground_state": {"method": "r²SCAN", "program": "dft", "energy_above_hull_meV_per_atom": 21, "magnetic_order": "none"}, "notes_on_the_results": {"notes": ["Every transition is moved up by 1.40 eV, which makes the least direct gap 6.89 eV, as in HSE06. The band gap in HSE06 is 5.51 eV, and without phonons nothing is absorbed between the two.", "The transition across r²SCAN's least direct gap, at Γ, is allowed: its Kane energy 2|p|²/m is 2.75 eV, as a mean over polarisations (4.1 across c and 0.00 along c). That is summed over the 2 transitions within about 0.03 eV of the lowest. Another strong transition lies only 0.07 eV higher, and isn't counted.", "The polarisations' onsets lie close together: their spread, from where one reaches 1 per μm to where all do, is 0.06 eV.", "Up to 14 eV, the mean ε₂, smoothed by 0.1 eV, has peaks of 1.5 at 8.7 eV, 1.2 at 11.5 eV and 1.5 at 13.4 eV."]}, "run_times": {"this_property": ["HSE06 single point with band energies (12 atoms, 25 k-points, bands at 4 k-points): 6 s on 16 vCPUs (AMD EPYC).", "r²SCAN single point with independent-particle optics (12 atoms, 100 k-points, 50-point k-mesh for the optics, 98 bands, k·p interpolation between the k-points): 45 s on 4 vCPUs (Intel Xeon).", "r²SCAN single point with independent-particle optics (12 atoms, 100 k-points, 1 k-point for the optics, 25 empty bands): 15 s on 4 vCPUs (Intel Xeon).", "Together these used 5.6 vCPU-minutes."]}}